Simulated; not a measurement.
{"material": "MgAg3", "space_group": "Pm-3m (221)", "method": "Plane-wave PAW DFT in our DFT code, on a perfect, fully ordered crystal, which may really be disordered, or stable only at another pressure or temperature. The main method, r²SCAN, relaxed it at 0 K within its space group, and searched its primitive cell for a lower electronic or magnetic state. Its Fermi surface is in r²SCAN, PBEsol, LAK (the meta-GGA of Lebeda, Aschebrock and Kümmel), HSE06 and r²SCAN with spin–orbit coupling, all from that structure and any moments, with no further search. Spin–orbit coupling is left out unless it's named. The interpolated bands were cut into sheets at a row of energies, for a thermal mean at 295 K, and Chambers's formula was summed over the electrons' semiclassical orbits on them, without magnetic breakdown. Except in any section on phonons, the scattering isn't calculated. Every state is assumed to have either the same mean free path λ or the same relaxation time, whose size then cancels from the weak-field Hall coefficient. In r²SCAN, PBEsol, LAK, HSE06 and r²SCAN with spin–orbit coupling the sheets are the program's coarser ones, since the run with the usual ones failed. The Hall tensors for assumed scattering in r²SCAN, PBEsol, LAK, HSE06 and r²SCAN with spin–orbit coupling, at 295 K, and any bands' parts of them, come instead from further runs, in which our own code summed the weak-field limit of Chambers's formula over the sheets' triangles, with no orbits. Those sheets were cut at the usual accuracy, though in r²SCAN, PBEsol, LAK, HSE06 and r²SCAN with spin–orbit coupling without the program's optional refinement.", "definitions": "The Hall tensor R is that of E = (R B) × J, and is negative for electrons. Its mean is a third of its trace. The Hall density is 1/|eR|, from that mean, and counts the carriers only for a single round pocket. ρλ is the resistivity times an equal path, and its mean is that of the mean conductivity. The Hall mobility is the size of the mean R over the mean resistivity, so in an anisotropic metal it mixes directions. It's left out where the anisotropy is extreme, or puts it above the mobility for every choice of axes. The ballistic conductance is per area of the named plane. x lies along a, y in the plane of a and b, and z at right angles to both.", "tests": "Our tests, as shares of a Hall tensor's largest component (or of 0.5e-10 m³/C, if that is more), for assumed scattering: in the main method, finer meshes and sheets moved about 4,000 metals' tensors at 0 K by a median 0.3%, about one in 100 by over 10%, and the worst by 56%. Our own sum over the triangles stands in for the orbits where the usual sheets failed, where ρλ differs over tenfold between directions, or where the tensors at 0 and 295 K lie very far apart. In PBEsol, VASP with BoltzTraP2 repeated 131 cells of up to 8 atoms within a median 2.5% for equal paths and 5% for equal times, though a tenth were over about 20% off, and the worst 73%. The finer settings moved the mean transverse magnetoresistance at 100 T nm by a median 0.3% of itself and up to 20%, where it's over 0.001%. HSE06's k-mesh is twice as coarse as the others', and neither it nor the phonons' meshes were tested.", "lab_check": "Our Hall coefficients missed their lab check, which was fixed beforehand for equal paths. In 15 nonmagnetic compounds at room temperature, two of them silicides and none an aluminide, the main method's differed from the measured ones by a median 59%, with one sign wrong, and 5 of 14 elements' signs were wrong too. For equal times the compounds' differed by 57%, with no sign wrong. With the phonons' own scattering they differed by 39%, with no sign wrong, in the 14 that gave a value. Most of the measurements are of films or were read off figures, and three doubtful ones were left out. Other studies of three of our worst misses, which we looked for only afterwards, differ from those used by up to tenfold and lie nearer to ours, so these figures may overstate our errors up to twofold.", "series": ["Crystals in Pm-3m with 3 Ag and 1 X in the primitive cell: Hall coefficients", "Crystals in Pm-3m with 1 Mg and 3 X in the primitive cell: Hall coefficients"], "doubts": ["Some of these results are doubtful; see the notes after them."], "with_the_phonons'_scattering": {"method": "The linearised Boltzmann equation was solved at 295 K, at each functional's own 0 K lattice and without spin–orbit coupling, with harmonic phonons and their couplings from density-functional perturbation theory. It leaves out thermal expansion, anharmonicity, defects and all other scattering. The mean free path is ρλ over the resistivity, averaged over three axes.", "by_method": {"r²SCAN": {"Hall_coefficient_1e-10_m3_C": -0.52, "resistivity_uohm_cm": 3.0, "mean_free_path_nm": 28.6, "Hall_mobility_cm2_V_s": 17.0, "cell_lengths_A": [4.119, 4.119, 4.119]}, "PBEsol": {"Hall_coefficient_1e-10_m3_C": -0.406, "resistivity_uohm_cm": 2.95, "mean_free_path_nm": 29.0, "Hall_mobility_cm2_V_s": 14.0, "cell_lengths_A": [4.079, 4.079, 4.079]}, "RPBE": {"Hall_coefficient_1e-10_m3_C": -0.619, "resistivity_uohm_cm": 3.27, "mean_free_path_nm": 27.2, "Hall_mobility_cm2_V_s": 19.0, "cell_lengths_A": [4.22, 4.22, 4.22]}}, "the_resistivity's_lab_check": "This method missed its lab check. At room temperature the main method differed from the measured phonon-limited resistivities of 10 compounds by a factor of 1.6 on average (7 too low). Studies of one compound can differ by 70%. It differed from 16 less certain values, most of which include defects' resistance, by a factor of 1.9 on average (15 too low)."}, "Hall_coefficient_at_295_K_for_assumed_scattering_1e-10_m3_C": {"r²SCAN": {"equal_mean_free_paths": -0.314, "equal_relaxation_times": -0.476}, "PBEsol": {"equal_mean_free_paths": -0.361, "equal_relaxation_times": -0.409}, "LAK": {"equal_mean_free_paths": -0.313, "equal_relaxation_times": -0.541}, "HSE06": {"equal_mean_free_paths": -0.324, "equal_relaxation_times": -0.459}, "r²SCAN with spin–orbit coupling": {"equal_mean_free_paths": -0.316, "equal_relaxation_times": -0.47}}, "its_mean_for_equal_paths": {"sign": "All 5 methods with a value have it negative, though they share that assumption.", "range_across_methods_1e-10_m3_C": 0.048, "as_percent_of_their_mean_size": 15.0}, "from_that_mean": {"r²SCAN": {"sign": "as of electrons", "Hall_density_1e22_per_cm3": 19.9, "Hall_density_per_atom": 3.47, "Hall_mobility_for_each_nm_of_path_cm2_V_s": 0.365}, "PBEsol": {"sign": "as of electrons", "Hall_density_1e22_per_cm3": 17.3, "Hall_density_per_atom": 3.02, "Hall_mobility_for_each_nm_of_path_cm2_V_s": 0.416}, "LAK": {"sign": "as of electrons", "Hall_density_1e22_per_cm3": 19.9, "Hall_density_per_atom": 3.48, "Hall_mobility_for_each_nm_of_path_cm2_V_s": 0.363}, "HSE06": {"sign": "as of electrons", "Hall_density_1e22_per_cm3": 19.2, "Hall_density_per_atom": 3.36, "Hall_mobility_for_each_nm_of_path_cm2_V_s": 0.375}, "r²SCAN with spin–orbit coupling": {"sign": "as of electrons", "Hall_density_1e22_per_cm3": 19.7, "Hall_density_per_atom": 3.45, "Hall_mobility_for_each_nm_of_path_cm2_V_s": 0.367}}, "by_band_in_r²SCAN_for_equal_paths": {"about": "The bands near the Fermi level, upwards in energy, but for those with next to no part. Two that a screw axis sticks together on a face of the zone count as one.", "bands": [{"percent_of_the_conductivity": 10.8, "part_of_the_mean_Hall_coefficient_1e-10_m3_C": 0.639}, {"percent_of_the_conductivity": 63.0, "part_of_the_mean_Hall_coefficient_1e-10_m3_C": -0.021}, {"percent_of_the_conductivity": 26.2, "part_of_the_mean_Hall_coefficient_1e-10_m3_C": -0.932}]}, "magnetoresistance": {"about": "The rise of the resistivity in a field, in % and to no finer than 0.001, for equal paths. It depends only on the field times the path. A mean is over fields and currents along x, y and z. These values have no lab check.", "transverse_mean": {"r²SCAN": {"100 T nm": 2.5, "1000 T nm": 40.0}, "PBEsol": {"100 T nm": 2.4, "1000 T nm": 40.0}, "LAK": {"100 T nm": 2.5, "1000 T nm": 40.0}, "HSE06": {"100 T nm": 2.4, "1000 T nm": 40.0}, "r²SCAN with spin–orbit coupling": {"100 T nm": 2.5, "1000 T nm": 40.0}}, "longitudinal_mean": {"r²SCAN": {"100 T nm": 1.1, "1000 T nm": 14.0}, "PBEsol": {"100 T nm": 1.0, "1000 T nm": 14.0}, "LAK": {"100 T nm": 1.1, "1000 T nm": 14.0}, "HSE06": {"100 T nm": 0.97, "1000 T nm": 13.0}, "r²SCAN with spin–orbit coupling": {"100 T nm": 1.1, "1000 T nm": 14.0}}}, "Fermi_surface": {"r²SCAN": {"rho_lambda_1e-16_ohm_m2": 8.59, "mean_speed_1e5_m_s": 14.0, "ballistic_conductance_1e15_S_m2": {"(001)": 0.834, "(110)": 0.899, "(111)": 0.88}}, "PBEsol": {"rho_lambda_1e-16_ohm_m2": 8.67, "mean_speed_1e5_m_s": 13.1, "ballistic_conductance_1e15_S_m2": {"(001)": 0.827, "(110)": 0.891, "(111)": 0.873}}, "LAK": {"rho_lambda_1e-16_ohm_m2": 8.62, "mean_speed_1e5_m_s": 14.2, "ballistic_conductance_1e15_S_m2": {"(001)": 0.829, "(110)": 0.896, "(111)": 0.875}}, "HSE06": {"rho_lambda_1e-16_ohm_m2": 8.66, "mean_speed_1e5_m_s": 15.4, "ballistic_conductance_1e15_S_m2": {"(001)": 0.825, "(110)": 0.892, "(111)": 0.875}}, "r²SCAN with spin–orbit coupling": {"rho_lambda_1e-16_ohm_m2": 8.62, "mean_speed_1e5_m_s": 14.0, "ballistic_conductance_1e15_S_m2": {"(001)": 0.83, "(110)": 0.896, "(111)": 0.878}}}, "at_0_K": {"Hall_coefficient_1e-10_m3_C": {"r²SCAN": {"equal_mean_free_paths": -0.316, "equal_relaxation_times": -0.477}}, "largest_change_of_a_component_with_finer_meshes_and_sheets_in_r²SCAN": {"equal_mean_free_paths": {"1e-10_m3_C": 0.002, "percent_of_the_largest_component": 0.7}, "equal_relaxation_times": {"1e-10_m3_C": 0.001, "percent_of_the_largest_component": 0.1}}}, "copper_calculated_likewise": {"Hall_coefficient_at_295_K_1e-10_m3_C": {"with_the_phonons'_scattering": {"r²SCAN": -0.399, "PBEsol": -0.389, "RPBE": -0.477}, "equal_mean_free_paths": {"r²SCAN": -0.357, "PBEsol": -0.358, "LAK": -0.35, "HSE06": -0.375}, "equal_relaxation_times": {"r²SCAN": -0.452, "PBEsol": -0.453, "LAK": -0.444, "HSE06": -0.472}}, "transverse_magnetoresistance_at_100_T_nm_percent": {"r²SCAN": 0.027, "PBEsol": 0.027, "LAK": 0.027, "HSE06": 0.028}}, "structure_in_r²SCAN": {"conventional_cell": {"lengths_A": [4.1192, 4.1192, 4.1192], "angles_deg": [90.0, 90.0, 90.0]}, "primitive_vectors_A": [[4.1192, 0.0, 0.0], [0.0, 4.1192, 0.0], [0.0, 0.0, 4.1192]], "fractional_sites": [["Mg", 0.0, 0.0, 0.0], ["Ag", 0.0, 0.5, 0.5], ["Ag", 0.5, 0.0, 0.5], ["Ag", 0.5, 0.5, 0.0]]}, "notes_on_the_results": {"doubts": ["In r²SCAN its bands' parts of the mean Hall coefficient for equal paths nearly cancel, so unequal scattering could change even its sign."]}, "run_times": ["r²SCAN relaxation of the crystal, with a search for lower electronic states, in our DFT code (4 atoms): 18 s on 32 vCPUs (AMD EPYC).", "r²SCAN Fermi sheets at 295 K, with their orbits in a magnetic field, in our DFT code, in which at least one calculation stopped for want of memory: 20 s on 16 vCPUs (Intel Xeon).", "r²SCAN Fermi sheets at 295 K, with their orbits in a magnetic field, in our DFT code (4 atoms): 61 s on 16 vCPUs (Intel Xeon).", "r²SCAN Fermi sheets at 0 K, with their orbits in a magnetic field, in our DFT code, 2 runs (4 atoms): 34 to 54 s each on 16 vCPUs (Intel Xeon).", "PBEsol Fermi sheets at 295 K, with their orbits in a magnetic field, in our DFT code, in which at least one calculation stopped for want of memory: 93 s on 16 vCPUs (Intel Xeon).", "PBEsol Fermi sheets at 295 K, with their orbits in a magnetic field, in our DFT code (4 atoms): 36 s on 16 vCPUs (Intel Xeon).", "LAK Fermi sheets at 295 K, with their orbits in a magnetic field, in our DFT code, in which at least one calculation stopped for want of memory: 14 s on 16 vCPUs (AMD EPYC).", "LAK Fermi sheets at 295 K, with their orbits in a magnetic field, in our DFT code (4 atoms): 48 s on 16 vCPUs (Intel Xeon).", "HSE06 Fermi sheets at 295 K, with their orbits in a magnetic field, in our DFT code, in which at least one calculation stopped for want of memory: 100 s on 16 vCPUs (Intel Xeon).", "HSE06 Fermi sheets at 295 K, with their orbits in a magnetic field, in our DFT code (4 atoms): 43 s on 16 vCPUs (AMD EPYC 9755).", "r²SCAN with spin–orbit coupling Fermi sheets at 295 K, with their orbits in a magnetic field, in our DFT code, in which at least one calculation stopped for want of memory: 63 s on 16 vCPUs (AMD EPYC 9755).", "r²SCAN with spin–orbit coupling Fermi sheets at 295 K, with their orbits in a magnetic field, in our DFT code (4 atoms): 63 s on 16 vCPUs (Intel Xeon).", "r²SCAN phonons and their Hall coefficient, in our DFT code (4 atoms): 524 s on 32 vCPUs (Intel Xeon).", "PBEsol relaxation of the crystal, with a search for lower electronic states, in our DFT code (4 atoms): 12 s on 32 vCPUs (AMD EPYC).", "PBEsol phonons and their Hall coefficient, in our DFT code (4 atoms): 393 s on 32 vCPUs (Intel Xeon).", "RPBE relaxation of the crystal, with a search for lower electronic states, in our DFT code (4 atoms): 15 s on 32 vCPUs (AMD EPYC).", "RPBE phonons and their Hall coefficient, in our DFT code (4 atoms): 307 s on 32 vCPUs (Intel Xeon).", "r²SCAN Fermi sheets at 295 K, for the sum over their triangles, in our DFT code (4 atoms): 19 s on 16 vCPUs (AMD EPYC).", "PBEsol Fermi sheets at 295 K, for the sum over their triangles, in our DFT code (4 atoms): 18 s on 16 vCPUs (Intel Xeon).", "LAK Fermi sheets at 295 K, for the sum over their triangles, in our DFT code (4 atoms): 14 s on 16 vCPUs (AMD EPYC).", "HSE06 Fermi sheets at 295 K, for the sum over their triangles, in our DFT code (4 atoms): 16 s on 16 vCPUs (AMD EPYC).", "r²SCAN with spin–orbit coupling Fermi sheets at 295 K, for the sum over their triangles, in our DFT code (4 atoms): 38 s on 16 vCPUs (AMD EPYC)."]}